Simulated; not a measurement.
{"formula": "Ba2Au3Sn6", "space_group": "P-62m", "property": "Mössbauer parameters", "of": {"nucleus": "197Au"}, "method": {"name": "r²SCAN", "program": "dft", "known_error": "Those of linear gold(I) were 11 to 38% too small, and those of square-planar gold(III) up to 1.9 mm/s off, most of all where the measured one is near zero."}, "notes": ["Spin–orbit coupling is left out, which can move the gradients at and beside Au and Sn. In our tests it moved some heavy elements' by next to nothing, and Bi's in Bi₂Se₃ by over half.", "The line was fitted to shifts from −1.47 to +2.45 mm/s, so one outside that range may be further off.", "The remaining notes are on the crystal's structure and ground state.", "r²SCAN puts grey tin, the reference for Sn, about 0.1 eV per atom too far below white tin, the metal (against the real difference in Mehl et al., arXiv:2010.07168). So a metal's formation energy can be about 0.1 eV too high for each Sn atom, as our fit to measured intermetallics also finds, with a wide scatter. That changes its energy above the hull only where elemental Sn is a competing phase."], "structure": {"cell": {"a": 8.55, "c": 4.87}, "sites": [["Ba", "2c", "1/3", "2/3", 0], ["Au", "3g", 0.3537, 0, 0.5], ["Sn", "3f", 0.2022, 0, 0], ["Sn", "3g", 0.6748, 0, 0.5]], "relaxed_in": "r²SCAN", "starting_structure": "a calculated one from the Alexandria database"}, "values": {"sites": {"Au": {"isomer_shift_mm_per_s": null, "quadrupole_splitting_mm_per_s": -0.49, "Vzz_1e21_V_per_m2": -4.66, "asymmetry": 0.11, "Vzz_axis": "at right angles to c (towards a neighbouring Sn)"}}}, "ground_state": {"method": "r²SCAN", "program": "dft", "energy_above_hull_meV_per_atom": 74, "magnetic_order": "none"}, "notes_on_the_results": {"notes": ["The parameters are for atoms at rest. Velocities are for the γ ray of 77.3 keV. The splitting has the sign of eQVzz, for the ground level's tabulated quadrupole moment Q of +547 mb (Stone, IAEA, INDC(NDS)-0833, 2021).", "At Au the isomer shift comes out as +3.24 mm/s.", "At Au, a coarser mesh of k-points changes the quadrupole splitting by 0.04 mm/s.", "By Löwdin's projections in the DFT code, Au's d orbitals hold 9.62 electrons, and dxy + dx²−y² − (dxz + dyz)/2 − dz² is −0.02, with z along the axis of Vzz. These counts move charge from anions to cations, so they compare only between sites with like neighbours, and to about 0.03 electron. A positive imbalance makes Vzz more positive, but uneven p orbitals, which aren't counted, often outweigh it.", "The isomer shift is against a source in Pt, from the density at the nucleus by a straight line that is fitted to the measured shifts of 12 sites. It misses those by nearly a fifth of their range, so the shift isn't given as a value."]}, "run_times": {"this_property": ["r²SCAN single point with electric field gradients (11 atoms, 832 k-points): 79 s on 4 vCPUs (Intel Xeon).", "r²SCAN single point with electric field gradients on a coarser k-mesh as a check (11 atoms, 360 k-points): 52 s on 4 vCPUs (Intel Xeon).", "r²SCAN single point (11 atoms, 360 k-points): 52 s on 4 vCPUs (Intel Xeon).", "Together these used 12 vCPU-minutes."]}}